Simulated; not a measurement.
{"material": "amorphous Sb₂₂Ge₂₀Se₄₃S₁₅", "nominal_atomic_percent": {"Ge": 20.0, "S": 15.0, "Sb": 22.0, "Se": 43.0}, "how_its_cells_were_made": "A learned potential (a NEP) cooled 6 melts of about 100 atoms (starting temperature 1200 K) at 0.7 K/ps, under 0.3 GPa, and another, PET-MAD, annealed them. VASP, in r²SCAN+rVV10 without spin, then relaxed each glass's atoms and volume at 0 K. The melts were cooled under a load, which was chosen to bring six trial glasses near their measured densities. So fast a quench leaves more disorder than a real glass has, and the composition may really crystallise or unmix.", "cell": "Number 2 of 6. One cell's values scatter about the glass's.", "atoms_in_the_cell": {"Ge": 20, "S": 15, "Sb": 22, "Se": 43}, "structure": {"method": "A learned potential's quench, last relaxed in r²SCAN+rVV10 by our DFT code.", "cubic_cell_side_angstrom": 14.279, "positions_angstrom": {"Ge": [[4.46, 9.1, 8.95], [4.64, 1.54, 5.71], [11.07, 8.57, 10.33], [0.33, 5.32, 0.02], [0.55, 11.2, 2.75], [9.7, 9.7, 12.87], [12.52, 13.61, 11.59], [11.35, 3.83, 1.57], [4.9, 12.67, 12.13], [0.16, 4.29, 3.54], [5.02, 4.99, 10.4], [10.95, 4.12, 4.91], [1.78, 0.67, 10.73], [8.1, 9.67, 1.74], [2.84, 9.75, 11.5], [3.88, 5.52, 2.78], [2.37, 4.12, 6.69], [5.9, 2.75, 13.07], [12.64, 7.52, 7.33], [4.1, 4.2, 14.25]], "S": [[10.02, 2.18, 8.47], [8.08, 11.17, 5.29], [13.39, 5.37, 12.2], [6.0, 10.43, 8.17], [9.33, 9.95, 10.67], [12.61, 5.48, 4.55], [5.12, 5.97, 0.99], [6.82, 11.81, 11.76], [13.59, 10.69, 0.95], [10.28, 9.56, 2.37], [3.37, 11.29, 13.06], [4.4, 2.68, 11.14], [0.1, 13.36, 3.17], [1.31, 4.48, 8.77], [11.66, 2.02, 5.43]], "Sb": [[13.52, 2.48, 13.34], [10.11, 0.02, 9.74], [9.41, 0.71, 5.58], [12.43, 2.47, 7.87], [11.29, 12.77, 5.96], [11.39, 11.65, 1.75], [6.26, 9.57, 5.71], [4.63, 12.61, 4.4], [1.67, 6.91, 8.93], [9.45, 11.02, 7.33], [8.49, 3.76, 10.58], [2.05, 7.46, 14.12], [6.5, 3.21, 4.74], [9.19, 7.05, 4.97], [7.58, 13.29, 13.98], [12.48, 5.42, 8.96], [11.1, 5.78, 12.98], [1.02, 13.2, 13.87], [1.15, 13.94, 5.39], [8.25, 1.41, 1.47], [5.69, 1.37, 9.44], [2.59, 9.16, 4.51]], "Se": [[13.13, 2.49, 2.29], [3.97, 13.55, 10.13], [12.81, 14.23, 14.08], [8.26, 13.13, 8.46], [11.79, 6.15, 1.2], [5.23, 5.47, 4.72], [1.99, 1.27, 13.2], [7.99, 8.53, 13.91], [6.86, 8.27, 3.11], [9.38, 14.07, 3.14], [3.31, 1.88, 7.64], [7.82, 1.3, 11.26], [2.83, 3.55, 1.95], [10.75, 2.94, 13.72], [3.17, 0.58, 3.92], [10.14, 6.54, 9.6], [6.72, 4.06, 8.68], [2.79, 11.92, 6.07], [1.99, 6.92, 3.22], [2.45, 5.21, 12.71], [4.01, 7.12, 7.69], [5.11, 14.23, 13.94], [12.84, 9.32, 9.01], [10.41, 11.85, 13.6], [0.65, 7.39, 6.58], [6.88, 11.69, 1.67], [7.6, 7.72, 6.88], [0.62, 12.67, 11.33], [5.97, 1.92, 2.53], [0.05, 9.75, 4.53], [4.8, 8.44, 11.23], [2.42, 10.34, 9.24], [6.85, 5.1, 12.22], [9.49, 3.82, 3.06], [13.0, 1.7, 10.87], [2.82, 10.7, 2.3], [11.8, 8.51, 12.69], [6.05, 13.97, 6.14], [12.3, 13.57, 8.19], [0.63, 2.71, 5.48], [9.45, 4.92, 6.52], [0.86, 8.77, 12.25], [11.23, 8.63, 5.77]]}}, "density": {"method": "The volume that VASP's r²SCAN+rVV10 gave after the learned potential's quench.", "known_error": "It was about 4% under the measured density in 32 chalcogenide glasses and films.", "g_per_cm3": 4.57}, "thermal_conductivity": {"method": "Calculated by the harmonic theory of Allen and Feldman, in r²SCAN+rVV10 without spin, by our plane-wave PAW DFT code. That relaxed the cell's atoms again at its volume, to 0.003 eV/Å, and found its force constants by perturbation theory, at 300 eV and Γ. They were interpolated to 4×4×4 wavevectors, with the long-ranged forces of the Born charges. A mode's diffusivity sums its couplings to the others by the heat flux, and we gave that sum's delta function a Gaussian's standard deviation of 0.41 meV, which is four spacings of the lower half of the modes. The modes have Bose–Einstein statistics, and the structure is frozen at every temperature. Anharmonicity, the long free paths of sound waves, any electrons' heat and a film's interfaces are left out.", "known_error": "It usually reads low, and it failed its check on changes. For about 35 chalcogenide glasses and films at room temperature, it gave a median of about 0.75 of the measured value, and 0.6 to 1.15 for eight in ten. Most bulk selenides read about 0.7, as did Ge₂Sb₂Te₅, the best-measured film, while one laboratory's films and two Te-rich glasses mostly read high. It followed the changes among bulk Ge–Ga–Se glasses, but among like tellurides it did worse than assuming none. Other temperatures are unchecked, and many such glasses soften or crystallise below 600 K.", "at_300_k_w_per_m_k": 0.16, "along_x_y_and_z_at_300_k_w_per_m_k": [0.15, 0.173, 0.156], "by_temperature_w_per_m_k": {"100 K": 0.144, "150 K": 0.153, "200 K": 0.156, "250 K": 0.158, "300 K": 0.16, "400 K": 0.161, "500 K": 0.161, "600 K": 0.162}}, "dielectric_response": {"method": "Perturbation theory in r²SCAN+rVV10 by our DFT code, on one shifted k-point, with the ions' part from the harmonic modes at Γ. One soft mode can dominate that part in a cell.", "known_error": "These weren't checked against measurements, and defect levels in a quenched cell's gap can inflate them. In 99 chalcogenide cells the electronic constant was a median 6% above that of a method in VASP, and the static one 9%. In this cell, the program warned that the k-points may be too few for this response.", "electronic_dielectric_constant": 9.47, "static_dielectric_constant": 20.1, "mean_born_charges_e": {"Ge": 2.4, "S": -2.07, "Sb": 2.67, "Se": -1.76}}, "run_times": ["r²SCAN+rVV10 relaxation, perturbation theory with a field and Allen–Feldman sums in our DFT code (100 atoms): 1,003 s on 16 vCPUs (AMD EPYC)."]}